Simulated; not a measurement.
{"formula": "Ba3Fe2Ge4O14", "space_group": "C2", "property": "refractive index and optical absorption", "method": {"name": "r²SCAN+U by independent particles, moved to HSE06's gap, without excitons, local fields, phonons or spin–orbit coupling", "program": "dft", "known_error": "We have no test on magnets, and in our tests on 54 other crystals with direct gaps over 1.2 eV, it missed the refractive index measured below the gap by 3% on average."}, "notes": ["In a magnet one shift for all transitions is crude, and those within an ion's own shell, which colour many such crystals, are missing.", "The onsets share the error of HSE06's gap. In our tests on 44 magnetic insulators of 3d metals, HSE06 missed the measured gap, mostly an edge of absorption, by 0.7 eV on average, and was usually too wide.", "The remaining notes are on the crystal's structure and ground state.", "In our tests on oxides, the gap in r²SCAN with a U missed measured ones by 0.5 eV on average, and was about as often too wide as too narrow.", "r²SCAN+U can choose the wrong magnetic order, or give one to a crystal that really has none."], "caution": "The crystal's structure or ground state is in some doubt; see the notes after the results.", "structure": {"cell": {"a": 14.935, "b": 8.477, "c": 5.266, "beta": 90.92}, "sites": [["Ba", "2a", 0, 0, 0], ["Ba", "4c", 0.2066, 0.3582, 0.9925], ["Fe", "2a", 0, 0.5645, 0], ["Fe", "2b", 0, 0.3345, 0.5], ["Ge", "4c", 0.1238, 0.6891, 0.4878], ["Ge", "4c", 0.168, 0.0658, 0.5091], ["O", "4c", 0.055, 0.7409, 0.2346], ["O", "4c", 0.0588, 0.413, 0.2224], ["O", "4c", 0.0866, 0.1826, 0.6517], ["O", "4c", 0.1047, 0.5619, 0.737], ["O", "4c", 0.1547, 0.8736, 0.6435], ["O", "4c", 0.1701, 0.0672, 0.1854], ["O", "4c", 0.2286, 0.6285, 0.345]], "relaxed_in": "r²SCAN+U (U = 2.5 eV on Fe)", "starting_structure": "a calculated one from the Alexandria database"}, "values": {"refractive_index_at_long_wavelengths": 1.85, "electronic_permittivity": 3.42, "refractive_index_at_589_nm": 1.89, "refractive_index_at_589_nm_by_polarisation": {"nearly perpendicular to the bc plane": 1.85, "along b": 1.86, "at 7° from c": 1.94}, "birefringence_at_long_wavelengths": 0.072, "birefringence_at_589_nm": 0.085, "abbe_number": 30, "onset_of_direct_absorption_at_1_per_μm_eV": 3.96, "onset_above_band_gap_eV": 0.25, "onset_of_direct_absorption_at_10_per_μm_eV": 4.75, "direct_absorption_at_589_nm_per_μm": 0, "efficiency_of_an_ideal_solar_cell_0.5_μm_thick_by_direct_absorption_percent": 0.1}, "ground_state": {"method": "r²SCAN+U", "program": "dft", "energy_above_hull_meV_per_atom": 4, "magnetic_order": "ferrimagnetic"}, "notes_on_the_results": {"notes": ["Every transition is moved up by 1.09 eV, which makes the least direct gap 3.79 eV, as in HSE06. The band gap in HSE06 is 3.71 eV, and without a phonon or the flip of a spin nothing is absorbed between the two.", "The transition across r²SCAN+U's least direct gap, at Γ, is forbidden or nearly so: its Kane energy 2|p|²/m is under 0.01 eV. The first transition at that point whose mean Kane energy is 1 eV or more lies 1.39 eV higher.", "Some polarisation reaches 1 per μm at 3.94 eV, and at 4.19 eV all of them do, a spread of 0.24 eV. The first polarisation lies at 11° from c and the last at 6° from a, 72° apart.", "Up to 11 eV, the mean ε₂, smoothed by 0.1 eV, has peaks of 0.70 at 4.3 eV, 1.8 at 5.7 eV and 2.9 at 8.9 eV.", "The remaining notes are on the crystal's structure and ground state.", "The crystal's relaxation moved far from the starting structure."]}, "run_times": {"this_property": ["HSE06 single point with band energies (23 atoms, 30 k-points, bands at 4 k-points, spin-polarised): 76 s on 16 vCPUs (AMD EPYC).", "r²SCAN+U single point with independent-particle optics (23 atoms, 144 k-points, 197 bands, k·p interpolation between the k-points, spin-polarised): 2.9 min on 16 vCPUs (AMD EPYC).", "r²SCAN+U single point with independent-particle optics (23 atoms, 144 k-points, 1 k-point for the optics, 62 empty bands, spin-polarised): 1.9 min on 16 vCPUs (AMD EPYC).", "Together these used 96 vCPU-minutes."]}}